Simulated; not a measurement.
{"formula": "SrRu2Ge2", "space_group": "Fddd", "property": "optical response and colour of a metal", "method": {"name": "r²SCAN", "program": "dft", "known_error": "In our tests on 21 metals, its reflectance near 633 nm missed the measured one by 4 percentage points in the median, but by 19 to 28 in copper, TiN and AuAl₂, and in an earlier test by 38 in VN."}, "notes": ["The spectrum is that of independent particles, without local fields or spin–orbit coupling. The free electrons' damping isn't calculated, but taken as 0.1 eV. The transitions between bands are smeared by 0.1 eV, and their lifetimes, which would smooth peaks and dips, are left out.", "A reflectance is a flat surface's at normal incidence, and the colour is that of its mirror reflection in daylight. They and ε are means over polarisations. The film is free-standing and has that mean ε, and the sunlight is AM1.5G. The sphere is far smaller than the wavelength, and a value for a range is a mean over photon energy. The dip is the lowest clear local minimum from 390 to 750 nm, and its place is only rough."], "caution": "Some of these results are doubtful; see the notes after them.", "values": {"unscreened_plasma_energy_of_free_electrons_eV": null, "polarisation_of_plasmon_and_onset": "none, as they are those of the mean ε", "lowest_plasmon_eV": null, "interband_onset_eV": null, "reflectance_percent": {"450 nm": 46, "550 nm": 43, "633 nm": 42, "650 nm": 42}, "permittivity_at_633_nm": {"ε1": 6.2, "ε2": 14}, "dip_in_reflectance": {"wavelength_nm": 670, "reflectance_percent": 41}, "interband_ε2": {"0.5 eV": 38, "0.75 eV": 26, "1 eV": 24, "1.25 eV": 20, "1.5 eV": 16, "2 eV": 14, "3 eV": 10, "5 eV": 6.7}, "colour_CIELAB": {"L*": 72, "a*": 0, "b*": -3, "C*": 3}, "sunlight_absorbed_by_an_opaque_piece_percent": 53, "daylight_through_a_10_nm_film_percent": 31, "width_of_hyperbolic_range_eV": 0.0, "absorption_of_a_small_sphere_in_water_um2_per_um3": {"400 to 700 nm": 16, "700 to 1350 nm": 6.9}, "mean_interband_ε2_from_800_to_2500_nm": 23}, "structure": {"origin_choice": 2, "cell": {"a": 6.151, "b": 10.396, "c": 12.822}, "sites": [["Sr", "8a", 0.125, 0.125, 0.125], ["Ru", "16g", 0.125, 0.125, 0.5047], ["Ge", "16f", 0.125, 0.4449, 0.125]], "relaxed_in": "r²SCAN", "starting_structure": "a calculated one from the Alexandria database"}, "ground_state": {"method": "r²SCAN", "program": "dft", "energy_above_hull_meV_per_atom": 0, "magnetic_order": "none"}, "notes_on_the_results": {"notes": ["In this method it is a semimetal, whose few free carriers depend on how the Fermi level is smeared. Their plasma energy comes out about 1.4 eV (1.1 along a, 1.9 along b and 1.1 along c), which is too rough to count as a value, and the plasmon gets none either.", "The mean ε₂ of the transitions between bands is already over 1 at 0.3 eV, the lowest energy that is looked at, so no onset is given.", "At 633 nm, by axis, ε is 4.0 + 11i along a, 9.9 + 8.3i along b and 4.8 + 22i along c. Depending on the polarisation, it reflects 39% along a, 35% along b and 52% along c, a contrast of 18 points by the unrounded values.", "The absorption of a small sphere of it in water has no strong, clear peak between 0.5 and 5 eV, but rises to 53 μm² per μm³ by 5 eV. The sphere's plasmon needs ε₁ near −3.5 and a small ε₂.", "From 2.59 eV to 3.75 eV, ε₁ is negative for one polarisation and positive for another, and that is the widest of several such stretches. But to count as hyperbolic it has to be larger in size than ε₂ in both, and no such range is 0.05 eV wide. Within that stretch it comes nearest at 3.32 eV, where ε is 2.2 + 6.2i along a, 3.1 + 14i along b and −3.0 + 9.3i along c."]}, "run_times": {"this_property": ["r²SCAN single point with independent-particle optics (10 atoms, 7×7×7 k-mesh, 160 bands, k·p interpolation between the k-points): 2.6 min on 4 vCPUs (AMD EPYC)."]}}